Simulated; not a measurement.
{"series": "The residual resistivity of Al3Sc (L12) with Mg on sites of Al", "what_changes": "their number", "about": "These values are gathered from the members' own records, and the series may have further members that aren't given here. A pair of members is compared in the methods that have both. The methods disagree on it if two put it in opposite orders, each by more than any stated margin, and it's otherwise too close to tell if one is within that margin. Signs are counted likewise. A percentage is null where the mean size is within the margin. Agreement between methods doesn't show that they're right.", "quantities": [{"quantity": "the residual resistivity, in µΩ·cm", "methods_and_checks": ["The Kubo–Greenwood formula on plane-wave DFT in VASP, with our own extrapolation from an added scattering rate η to none, in three random supercells of about 200 sites, with their atoms at rest after relaxations by a learned potential and then PBEsol. The cells' scatter leaves a value unsure by several per cent or more, in all the methods alike, so close members' order is unsure. We didn't calculate whether a crystal would hold so much disorder. We compared about 680 of our results with about 3 defects for each 100 sites, in PBEsol, with the dilute limit by another method and program, which they needn't match exactly. In hosts with ample carriers, about 530 defects with no spin gave a median of 0.99 times that limit, with four fifths between 0.78 and 1.22 times, and all between 0.3 and 2.5. Another 70 weak scatterers, whose limit is under 5 µΩ·cm, gave 0.8 to 2.3 times, and 34 that were run with spin 0.2 to 1.9. In semimetals and other hosts with few carriers, 46 gave 0.1 to 3.3 times. That leaves out the cases that we call unresolved and ten whose guests lay in another place, and no larger amount was compared. The functionals share these errors, so their spread is no bound on them. This method narrowly passed its lab check on crystals. r²SCAN (or PBEsol, for three with moments) was off by a factor of 1.32 on average, where our limit for passing is 1.35, against the measured residual resistivities of 21 crystals with 2 to 26% of vacancies or solutes. It gave 0.6 to 1.3 times the measured value, but 3.5 times for one nitride whose perfect crystal is unstable. It put in the right order all ten pairs that differ only in amount, and whose measured values differ by over 20%. None had interstitials or exchanged atoms, and none was of NiAl, TiN, Ru, Mo, Rh or Ir."], "members": [{"member": "2.9 for each 100 of all its sites, which is 4% of its Al sites", "note": "In r²SCAN, PBEsol and LDA a higher range of η moves the value by over 20%.", "r²SCAN": 4.0, "PBEsol": 4.0, "LDA": 4.0}, {"member": "5.8 for each 100 of all its sites, which is 8% of its Al sites", "r²SCAN": 10.6, "PBEsol": 10.6, "LDA": 10.6}, {"member": "12.0 for each 100 of all its sites, which is 16% of its Al sites", "r²SCAN": 21.8, "PBEsol": 21.8, "LDA": 21.8}], "agreement": {"margin": 2.0, "all methods": {"on_each_member's_sign": {"agree": 3, "disagree": 0}, "on_each_pair's_order": {"agree": 3, "disagree": 0}}, "PBEsol against r²SCAN": {"on_each_member's_sign": {"agree": 3, "disagree": 0}, "on_each_pair's_order": {"agree": 3, "disagree": 0}, "mean_difference": 0.0, "mean_absolute_difference_as_percent_of_the_mean_size": 0.0, "mean_absolute_difference_in_changes_between_members_as_percent_of_their_mean_size": 0.0}, "LDA against r²SCAN": {"on_each_member's_sign": {"agree": 3, "disagree": 0}, "on_each_pair's_order": {"agree": 3, "disagree": 0}, "mean_difference": 0.0, "mean_absolute_difference_as_percent_of_the_mean_size": 0.0, "mean_absolute_difference_in_changes_between_members_as_percent_of_their_mean_size": 0.0}}}]}